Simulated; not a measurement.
{"formula": "Sb5O6(PO4)", "space_group": "P2_12_12_1", "property": "electric field gradients and quadrupole couplings", "method": {"name": "r²SCAN", "program": "dft", "known_error": "In our tests on 74 crystals, 83 quadrupole couplings of various elements lay typically 10% from the measured ones, and within 25% four times in five, though small ones can be far off."}, "notes": ["The gradients are for atoms at rest. Vzz is the tensor's principal value of largest size. A coupling is the size of eQVzz/h, for the isotope's tabulated quadrupole moment Q (Stone, IAEA, INDC(NDS)-0833, 2021). A site's number counts its element's sites in the structure's order.", "Spin–orbit coupling is left out, which can move the gradients at and beside Sb. In our tests it moved some heavy elements' by next to nothing, and Bi's in Bi₂Se₃ by over half.", "The remaining notes are on the crystal's structure and ground state.", "The gap in r²SCAN is typically 20 to 30% too narrow, by our tests."], "caution": "Some of these results are doubtful; see the notes after them.", "structure": {"cell": {"a": 6.838, "b": 7.187, "c": 20.028}, "sites": [["Sb", "4a", 0.0903, 0.2305, 0.1456], ["Sb", "4a", 0.0915, 0.4957, 0.8047], ["Sb", "4a", 0.1092, 0.5339, 0.5004], ["Sb", "4a", 0.1244, 0.7232, 0.1886], ["Sb", "4a", 0.1493, 0.979, 0.8393], ["P", "4a", 0.0967, 0.0952, 0.5271], ["O", "4a", 0.0323, 0.9803, 0.3434], ["O", "4a", 0.0674, 0.6308, 0.2803], ["O", "4a", 0.0668, 0.1767, 0.5973], ["O", "4a", 0.0764, 0.4707, 0.9944], ["O", "4a", 0.1127, 0.2611, 0.4757], ["O", "4a", 0.1215, 0.6288, 0.4099], ["O", "4a", 0.1546, 0.09, 0.7463], ["O", "4a", 0.1502, 0.454, 0.7025], ["O", "4a", 0.2166, 0.0222, 0.0222], ["O", "4a", 0.2256, 0.737, 0.7999]], "relaxed_in": "r²SCAN", "starting_structure": "a measured one from the Crystallography Open Database"}, "values": {"sites": {"Sb1": {"Vzz_1e21_V_per_m2": -38.4, "asymmetry": 0.14, "Vzz_axis": "at 51° to its shortest bond (to O)", "isotope": "121Sb", "quadrupole_coupling_size_MHz": 504, "highest_NQR_line_MHz": 151}, "Sb2": {"Vzz_1e21_V_per_m2": -38.0, "asymmetry": 0.38, "Vzz_axis": "at 38° to its shortest bond (to O)", "isotope": "121Sb", "quadrupole_coupling_size_MHz": 499, "highest_NQR_line_MHz": 146}, "Sb3": {"Vzz_1e21_V_per_m2": -39.4, "asymmetry": 0.49, "Vzz_axis": "at 33° to its shortest bond (to O)", "isotope": "121Sb", "quadrupole_coupling_size_MHz": 517, "highest_NQR_line_MHz": 149}, "Sb4": {"Vzz_1e21_V_per_m2": -40.3, "asymmetry": 0.09, "Vzz_axis": "at 38° to its shortest bond (to O)", "isotope": "121Sb", "quadrupole_coupling_size_MHz": 529, "highest_NQR_line_MHz": 158}, "Sb5": {"Vzz_1e21_V_per_m2": -37.3, "asymmetry": 0.24, "Vzz_axis": "at 40° to its shortest bond (to O)", "isotope": "121Sb", "quadrupole_coupling_size_MHz": 490, "highest_NQR_line_MHz": 145}, "P": {"Vzz_1e21_V_per_m2": 2.14, "asymmetry": 0.49}, "O1": {"Vzz_1e21_V_per_m2": -8.85, "asymmetry": 0.57, "isotope": "17O", "quadrupole_coupling_size_MHz": 5.48, "highest_NQR_line_MHz": 1.56}, "O2": {"Vzz_1e21_V_per_m2": 8.52, "asymmetry": 0.97, "isotope": "17O", "quadrupole_coupling_size_MHz": 5.28, "highest_NQR_line_MHz": 1.4}, "O3": {"Vzz_1e21_V_per_m2": 8.41, "asymmetry": 0.28, "isotope": "17O", "quadrupole_coupling_size_MHz": 5.21, "highest_NQR_line_MHz": 1.54}, "O4": {"Vzz_1e21_V_per_m2": 10.7, "asymmetry": 0.22, "isotope": "17O", "quadrupole_coupling_size_MHz": 6.61, "highest_NQR_line_MHz": 1.96}, "O5": {"Vzz_1e21_V_per_m2": 10.9, "asymmetry": 0.59, "isotope": "17O", "quadrupole_coupling_size_MHz": 6.77, "highest_NQR_line_MHz": 1.92}, "O6": {"Vzz_1e21_V_per_m2": 9.76, "asymmetry": 0.48, "isotope": "17O", "quadrupole_coupling_size_MHz": 6.04, "highest_NQR_line_MHz": 1.74}, "O7": {"Vzz_1e21_V_per_m2": -8.48, "asymmetry": 0.71, "isotope": "17O", "quadrupole_coupling_size_MHz": 5.25, "highest_NQR_line_MHz": 1.46}, "O8": {"Vzz_1e21_V_per_m2": -7.42, "asymmetry": 0.59, "isotope": "17O", "quadrupole_coupling_size_MHz": 4.59, "highest_NQR_line_MHz": 1.3}, "O9": {"Vzz_1e21_V_per_m2": 10.3, "asymmetry": 0.22, "isotope": "17O", "quadrupole_coupling_size_MHz": 6.36, "highest_NQR_line_MHz": 1.89}, "O10": {"Vzz_1e21_V_per_m2": 9.78, "asymmetry": 0.65, "isotope": "17O", "quadrupole_coupling_size_MHz": 6.06, "highest_NQR_line_MHz": 1.7}}}, "ground_state": {"method": "r²SCAN", "program": "dft", "energy_above_hull_meV_per_atom": 6, "magnetic_order": "none"}, "notes_on_the_results": {"notes": ["By Löwdin's projections, Sb1's p orbital along the axis of Vzz holds 0.87 electrons, and the two across it 0.52 each on average; Sb3's p orbital along the axis of Vzz holds 0.81 electrons, and the two across it 0.50 each on average; Sb4's p orbital along the axis of Vzz holds 0.81 electrons, and the two across it 0.51 each on average. These counts move charge from anions to cations, so they compare only between sites with like neighbours, and to about 0.03 electron. In our tests such counts followed large changes of a gradient, but not always those of about 10%.", "Where the asymmetry is near 1, Vzz's sign and axis say little."]}, "run_times": {"this_property": ["r²SCAN single point with electric field gradients (64 atoms, 50 k-points): 91 s on 16 vCPUs (AMD EPYC).", "r²SCAN single point (64 atoms, 50 k-points): 2.2 min on 16 vCPUs (AMD EPYC).", "Together these used 60 vCPU-minutes."]}}